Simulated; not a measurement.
{"formula": "C10H16O4S2", "space_group": "P-1", "property": "refractive index and optical absorption", "method": {"name": "r²SCAN+rVV10 by independent particles, moved to HSE06's gap, without excitons, local fields, phonons or spin–orbit coupling", "program": "dft", "known_error": "In our tests on three crystals of molecules or rare-gas atoms the refractive index was 6 to 9% too high, partly because their relaxed cells are denser than the measured ones."}, "notes": ["Local fields, which are strong in a molecule or a molecular ion, would lower the index most along its bonds, and can halve the birefringence, though they hardly changed a carbonate's.", "The onsets rest on HSE06's gap, which is too narrow in such crystals, and leave out excitons, which lower a real edge and so take back much of that error, or reverse it. In our two tests, that gap lay 0.3 and 0.4 eV above the measured edge of absorption.", "Coordinates of k are in the reciprocal axes of the conventional cell.", "The remaining notes are on the crystal's structure and ground state.", "In a crystal of molecules, the gap in r²SCAN+rVV10 was typically 35 to 45% narrower than by G₀W₀ in our tests."], "structure": {"cell": {"a": 5.231, "b": 6.671, "c": 8.869, "alpha": 72.28, "beta": 74.31, "gamma": 84.94}, "sites": [["C", "2i", 0.1317, 0.4504, 0.2368], ["C", "2i", 0.168, 0.5482, 0.6954], ["C", "2i", 0.1623, 0.8939, 0.1501], ["C", "2i", 0.2687, 0.7517, 0.5666], ["C", "2i", 0.2992, 0.8829, 0.2807], ["H", "2i", 0.0529, 0.1008, 0.8047], ["H", "2i", 0.1942, 0.3186, 0.1858], ["H", "2i", 0.2324, 0.4332, 0.3331], ["H", "2i", 0.2098, 0.8885, 0.6116], ["H", "2i", 0.2284, 0.4173, 0.6431], ["H", "2i", 0.2308, 0.0333, 0.0472], ["H", "2i", 0.2646, 0.525, 0.7946], ["H", "2i", 0.4844, 0.7529, 0.5221], ["O", "2i", 0.1545, 0.7769, 0.4293], ["O", "2i", 0.4844, 0.043, 0.7439], ["S", "2i", 0.2636, 0.6752, 0.0643]], "relaxed_in": "r²SCAN+rVV10", "starting_structure": "a measured one from the Crystallography Open Database"}, "values": {"refractive_index_at_long_wavelengths": 1.69, "electronic_permittivity": 2.86, "refractive_index_at_589_nm": 1.71, "refractive_index_at_589_nm_by_polarisation": {"at 36° from a": 1.65, "at 18° from c": 1.73, "at 46° from b": 1.76}, "birefringence_at_long_wavelengths": 0.101, "birefringence_at_589_nm": 0.106, "abbe_number": 46, "onset_of_direct_absorption_at_1_per_μm_eV": 4.88, "onset_above_band_gap_eV": 0.13, "onset_of_direct_absorption_at_10_per_μm_eV": 5.31, "direct_absorption_at_589_nm_per_μm": 0, "efficiency_of_an_ideal_solar_cell_0.5_μm_thick_by_direct_absorption_percent": 0.0}, "ground_state": {"method": "r²SCAN+rVV10", "program": "dft", "energy_above_hull_meV_per_atom": 146, "magnetic_order": "none"}, "notes_on_the_results": {"notes": ["Every transition is moved up by 1.05 eV, which makes the least direct gap 4.88 eV, as in HSE06. The band gap in HSE06 is 4.76 eV, and without phonons nothing is absorbed between the two.", "The transition across r²SCAN+rVV10's least direct gap, at the zone-boundary point k = (0, 0.5, 0.5), is weak: its Kane energy 2|p|²/m is 0.24 eV, as a mean over polarisations. The first transition at that point whose mean Kane energy is 1 eV or more lies 2.33 eV higher.", "Some polarisation reaches 1 per μm at 4.88 eV, and each has done so by 5.39 eV. But they don't all reach it at once until 6.47 eV.", "Up to 12 eV, the mean ε₂, smoothed by 0.1 eV, has peaks of 0.64 at 5.4 eV, 2.8 at 7.4 eV, 2.5 at 9.2 eV and 3.2 at 11.3 eV.", "The remaining notes are on the crystal's structure and ground state.", "Its volume ends 6% smaller than in the measured structure from which it began. The calculation leaves out thermal and zero-point expansion."]}, "run_times": {"this_property": ["HSE06 single point with band energies (32 atoms, 24 k-points, bands at 4 k-points): 17 s on 16 vCPUs (AMD EPYC).", "r²SCAN+rVV10 single point with independent-particle optics (32 atoms, 72 k-points, 36-point k-mesh for the optics, 119 bands, k·p interpolation between the k-points): 21 s on 16 vCPUs (AMD EPYC).", "r²SCAN+rVV10 single point with independent-particle optics (32 atoms, 72 k-points, 1 k-point for the optics, 47 empty bands): 17 s on 16 vCPUs (AMD EPYC).", "Together these used 15 vCPU-minutes."]}}